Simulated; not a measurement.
{"formula": "FrAl2F7", "space_group": "P2/m", "property": "refractive index and optical absorption", "method": {"name": "r²SCAN with spin–orbit coupling, by independent particles, with the shift that would give HSE06's gap without the coupling, and without excitons, local fields or phonons", "program": "dft", "known_error": "In our tests it missed 15 measured gaps of compounds of Tl, Pb or Bi by 0.4 eV on average, mostly too low, and eight refractive indices were 4% too high."}, "notes": ["Each transition is smeared by 0.1 eV, which limits how well an onset is placed.", "The onsets rest on HSE06's gap, which is too narrow in such halides, and leave out excitons, which lower a real edge and so take back part of that error. In our tests on five, that gap lay from 1.5 eV under the measured edge of absorption to 0.3 above it.", "The remaining notes are on the crystal's structure and ground state.", "Nearly all the compounds of Fr from which the hull is built are copies of like elements' compounds, so a missing competing phase is likelier than usual.", "The gap of a halide in r²SCAN is typically 25 to 35% too narrow, by our tests."], "values": {"refractive_index_at_long_wavelengths": 1.43, "electronic_permittivity": 2.04, "refractive_index_at_589_nm": 1.43, "refractive_index_at_589_nm_by_polarisation": {"at 45° from a": 1.42, "at 30° from c": 1.43, "along b": 1.45}, "birefringence_at_long_wavelengths": 0.022, "birefringence_at_589_nm": 0.023, "abbe_number": 100, "onset_of_direct_absorption_at_1_per_μm_eV": 8.87, "onset_above_band_gap_eV": 0.22, "onset_of_direct_absorption_at_10_per_μm_eV": 9.98, "direct_absorption_at_589_nm_per_μm": 0, "efficiency_of_an_ideal_solar_cell_0.5_μm_thick_by_direct_absorption_percent": 0.0}, "structure": {"cell": {"a": 5.819, "b": 3.673, "c": 7.378, "beta": 104.68}, "sites": [["Fr", "1a", 0, 0, 0], ["Al", "2n", 0.3149, 0.5, 0.5985], ["F", "1f", 0, 0.5, 0.5], ["F", "2m", 0.312, 0, 0.5867], ["F", "2n", 0.299, 0.5, 0.8267], ["F", "2n", 0.3586, 0.5, 0.3553]], "relaxed_in": "r²SCAN", "starting_structure": "a guess, made by putting other elements into another crystal's structure, with its cell estimated from like compounds, by learned potentials and a fit to DFT's volumes"}, "ground_state": {"method": "r²SCAN", "program": "dft", "energy_above_hull_meV_per_atom": 39, "magnetic_order": "none"}, "notes_on_the_results": {"notes": ["Every transition is moved up by 1.26 eV, which without the coupling would make the least direct gap 8.93 eV, as in HSE06. The coupling narrows r²SCAN's least direct gap by 0.17 eV, to 7.51 eV, which the shift makes 8.76 eV. It narrows r²SCAN's band gap by 0.07 eV, and the same change turns the 8.72 eV in HSE06 into 8.65 eV.", "Some polarisation reaches 1 per μm at 8.81 eV, and at 9.45 eV all of them do, a spread of 0.63 eV. The first polarisation lies at 20° from a and the last at 30° from c, 85° apart.", "Up to 16 eV, the mean ε₂, smoothed by 0.1 eV, has a peak of 2.1 at 13.8 eV.", "Without the coupling, by the same functional and shift, absorption would reach 1 per μm at 9.13 eV, which is 0.41 eV above its band gap of 8.72 eV; the spread between polarisations would be 0.58 eV; the index at 589 nm would be 1.43; the Abbe number would be 108.5; a film's efficiency would be 0.0%.", "HSE06's own gap with the coupling is 8.52 eV, where this spectrum takes 8.65."]}, "run_times": {"this_property": ["r²SCAN single point (10 atoms, 60 k-points): 11 s on 4 vCPUs (Intel Xeon).", "HSE06 single point with band energies (10 atoms, 36 k-points, bands at 4 k-points): 14 s on 16 vCPUs (Intel Xeon).", "r²SCAN+SOC single point with band energies (10 atoms, 60 k-points, with a search for the band edges over many further k-points): 2.5 min on 16 vCPUs (Intel Xeon).", "r²SCAN+SOC single point with independent-particle optics (10 atoms, 150 k-points, 4,050-point k-mesh for the optics, 80 empty bands): 30 min on 32 vCPUs (Intel Xeon).", "r²SCAN single point with independent-particle optics (10 atoms, 150 k-points, 4,050-point k-mesh for the optics, 40 empty bands): 2.9 min on 16 vCPUs (Intel Xeon).", "r²SCAN single point with independent-particle optics (10 atoms, 100 k-points, 40 empty bands, k·p interpolation between the k-points): 5.5 min on 4 vCPUs (Intel Xeon).", "Together these used 18 vCPU-hours."]}}